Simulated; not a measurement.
{"formula": "TlAgIn2Cl8", "space_group": "R-3", "property": "orbital make-up of the electronic states", "method": {"name": "r²SCAN+rVV10, with Löwdin's projections of the states", "program": "our DFT code", "known_error": "In our tests on 61 crystals, our DFT code and VASP agreed within 0.05 eV on a centre and 1 point on a share nine times in ten, but another choice of orbitals often changes a share by 10 to 60% of itself, and typically moves a centre by 0.1 eV, or by 0.3 for an early metal's d and 0.7 for a metal's p."}, "notes": ["Our DFT code projects the states on free atoms' orbitals, made orthogonal by Löwdin's method, and our own script averages over energy, so counts and shares are approximate.", "A shell's centre is the mean energy of the middle 80% of its filled states, over all its element's atoms, and its marks are the means around their 10% and 90% points. Its count includes its share of the bonds, so a formally empty shell has one too.", "Energies are from the valence-band top, and states are counted down to −12 eV, or −17 for Tl 6s, Tl 6p, In 5s, In 5p and Cl 3p. A shell may have gaps between its marks, so its centre is a mean and needn't be a level. Weight in a distant band can pull a mark far out, and the centre too.", "The shares of the highest filled and the lowest empty state are means over any states that are degenerate with them. Those within 0.3 eV can differ, since a flatter band nearby can outweigh that state.", "The rest of the states lies in shells that aren't named, such as most elements' outer s, or in no orbital, as between the atoms. Most metals' empty p shells aren't projected on, so their neighbours' counts and shares take in part of that weight.", "These states are calculated without spin–orbit coupling, which would split In 5p and Tl 6p.", "The remaining notes are on the crystal's structure and ground state.", "r²SCAN+rVV10 puts Cu's and Ag's filled d levels too high, so such a compound's gap is typically 1 to 2 eV too narrow, and can close."], "structure": {"cell": {"a": 6.502, "c": 26.784}, "sites": [["Tl", "3a", 0, 0, 0], ["Ag", "3b", 0, 0, 0.5], ["In", "6c", 0, 0, 0.2488], ["Cl", "6c", 0, 0, 0.3374], ["Cl", "18f", 0.0043, 0.3072, 0.109]], "relaxed_in": "r²SCAN+rVV10", "starting_structure": "a calculated one from the Alexandria database"}, "values": {"filled_shells": {"Tl 6s": {"electrons_per_atom": 2.0, "centre_eV": -3.71, "lower_mark_eV": -4.5, "upper_mark_eV": -1.5}, "Tl 6p": {"electrons_per_atom": 0.6, "centre_eV": null, "lower_mark_eV": null, "upper_mark_eV": -1.3}, "Ag 4d": {"electrons_per_atom": 9.9, "centre_eV": -1.35, "lower_mark_eV": -3.1, "upper_mark_eV": -0.1}, "In 5s": {"electrons_per_atom": 0.8, "centre_eV": -7.03, "lower_mark_eV": -15.0, "upper_mark_eV": -4.8}, "In 5p": {"electrons_per_atom": 1.4, "centre_eV": null, "lower_mark_eV": null, "upper_mark_eV": -2.2}, "Cl 3p": {"electrons_per_atom": 5.4, "centre_eV": -2.3, "lower_mark_eV": -4.2, "upper_mark_eV": -1.0}}, "shares_within_0.3_eV_of_the_valence_band_top_percent": {"Ag 4d": 55, "Cl 3p": 41, "In 5p": 1, "Tl 6p": 1, "the rest": 2}, "shares_within_0.3_eV_of_the_conduction_band_bottom_percent": {"In 5s": 40, "Cl 3p": 26, "Tl 6p": 7, "In 5p": 2, "the rest": 24}, "shares_of_the_highest_filled_state_percent": {"Ag 4d": 52, "Cl 3p": 45, "Tl 6s": 1, "In 5s": 1, "the rest": 2}, "shares_of_the_lowest_empty_state_percent": {"In 5s": 46, "Cl 3p": 26, "In 5p": 1, "Tl 6s": 1, "the rest": 26}}, "ground_state": {"method": "r²SCAN+rVV10", "program": "our DFT code", "energy_above_hull_meV_per_atom": 64, "magnetic_order": "none"}, "notes_on_the_results": {"notes": ["Part of Tl 6p lies far down, among the s bands, which pull its lower mark down to −15.0 eV, and can pull its centre too, which comes out at −4.47 eV, so neither is given as a value.", "Part of In 5p lies far down, among the s bands, which pull its lower mark down to −15.4 eV, and can pull its centre too, which comes out at −7.19 eV, so neither is given as a value."]}, "run_times": {"this_property": ["Our DFT code, r²SCAN+rVV10 single point with density of states (12 atoms, 5×5×5 k-mesh, 10×10×10 k-mesh for the density of states): 42 s on 16 vCPUs (Intel Xeon)."]}}